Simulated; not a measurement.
{"material": "amorphous Ta₆₀La₂₄Al₁₆ oxide", "nominal_atomic_percent": {"Al": 5.16, "La": 7.74, "O": 67.74, "Ta": 19.35}, "how_its_cells_were_made": "The learned potential PET-MAD-S 1.6 cooled 6 melts of about 99 atoms (starting temperature 3900 to 4400 K) at 85 to 97 K/ps, with its pressure corrected to DFT's, to 45% of their starting temperature, and then to 300 K in a few ps. VASP, in r²SCAN+rVV10 without spin, then relaxed each glass's atoms and volume at 0 K. Springs kept the hot anions from pairing. So fast a quench leaves more disorder than a real glass has, and the composition may really crystallise or unmix.", "cell": "Number 2 of 6. One cell's values scatter about the glass's.", "atoms_in_the_cell": {"Al": 5, "La": 8, "O": 67, "Ta": 19}, "structure": {"method": "A learned potential's quench, last relaxed in r²SCAN+rVV10 by our DFT code.", "cubic_cell_side_angstrom": 11.021, "positions_angstrom": {"Al": [[3.34, 8.25, 8.45], [3.03, 8.86, 5.4], [6.83, 6.48, 7.11], [1.55, 3.81, 7.74], [0.99, 1.06, 7.56]], "La": [[7.79, 5.6, 10.56], [0.68, 6.54, 10.3], [0.23, 3.07, 0.93], [5.28, 0.69, 3.5], [1.45, 6.23, 4.55], [10.85, 2.1, 4.64], [6.67, 3.27, 6.52], [3.67, 4.94, 1.53]], "O": [[4.8, 2.26, 5.33], [10.17, 1.57, 7.09], [0.56, 2.62, 8.74], [6.35, 6.67, 0.88], [1.47, 8.9, 4.54], [9.85, 8.8, 3.95], [2.97, 10.14, 10.97], [6.71, 5.44, 5.66], [5.46, 5.83, 3.11], [10.95, 7.75, 6.5], [7.47, 1.13, 6.1], [9.79, 0.03, 4.67], [6.98, 9.85, 7.26], [4.46, 9.94, 5.27], [8.23, 10.5, 9.16], [7.18, 10.11, 4.41], [2.6, 8.26, 6.92], [1.08, 10.93, 8.85], [5.5, 7.53, 6.66], [5.47, 9.25, 10.99], [9.66, 3.95, 10.16], [6.34, 7.63, 4.48], [7.04, 2.79, 0.19], [6.0, 0.64, 9.62], [5.41, 8.93, 2.54], [4.87, 1.61, 1.15], [2.27, 2.23, 7.01], [9.65, 6.81, 8.93], [8.81, 4.5, 7.32], [10.91, 6.59, 2.88], [6.5, 5.46, 8.48], [8.35, 7.36, 6.95], [2.22, 2.06, 4.23], [4.59, 9.5, 8.45], [9.62, 9.86, 7.08], [7.34, 8.15, 9.4], [3.33, 7.37, 1.33], [2.66, 4.55, 8.82], [8.24, 6.33, 3.07], [4.12, 6.78, 9.04], [2.42, 2.64, 1.64], [8.88, 4.04, 1.75], [0.16, 4.0, 3.18], [6.47, 2.83, 3.14], [4.39, 4.83, 6.63], [7.3, 0.48, 2.14], [8.11, 8.76, 2.12], [10.1, 10.11, 1.78], [1.5, 4.96, 0.62], [3.46, 10.69, 2.28], [4.85, 4.33, 10.57], [8.21, 2.13, 8.5], [10.18, 5.61, 5.22], [0.92, 11.0, 6.09], [10.35, 9.13, 9.79], [1.59, 4.33, 6.0], [0.13, 4.98, 8.01], [5.31, 3.03, 8.48], [1.95, 8.39, 9.55], [1.04, 0.64, 0.44], [3.45, 1.75, 10.15], [8.84, 3.54, 4.5], [0.67, 8.45, 0.89], [3.48, 4.71, 4.19], [9.47, 1.53, 2.57], [3.62, 7.35, 4.65], [9.52, 6.9, 0.57]], "Ta": [[7.74, 2.42, 1.94], [9.97, 6.17, 6.99], [9.48, 4.91, 3.45], [8.82, 10.56, 3.03], [10.91, 9.5, 5.45], [8.99, 8.67, 8.59], [3.12, 3.1, 5.38], [6.74, 7.42, 2.53], [6.16, 9.79, 9.34], [8.5, 0.48, 7.44], [6.13, 9.16, 5.65], [2.97, 1.04, 0.84], [4.47, 4.99, 8.69], [5.31, 2.28, 10.27], [1.05, 9.93, 10.4], [10.12, 8.05, 1.93], [4.98, 6.03, 4.93], [9.77, 3.28, 8.46], [4.05, 9.04, 1.24]]}}, "density": {"method": "The volume that VASP's r²SCAN+rVV10 gave after the learned potential's quench.", "known_error": "It was 4% from the measured density (root mean square) in 45 oxide glasses and dense films.", "g_per_cm3": 7.14}, "thermal_conductivity": {"method": "Calculated by the harmonic theory of Allen and Feldman, in r²SCAN+rVV10 without spin, by our plane-wave PAW DFT code. That relaxed the cell's atoms again at its volume, to 0.003 eV/Å, and found its force constants by perturbation theory, at 500 eV and Γ. They were interpolated to 4×4×4 wavevectors, with the long-ranged forces of the Born charges. A mode's diffusivity sums its couplings to the others by the heat flux, and we gave that sum's delta function a Gaussian's standard deviation of 1.1 meV, which is four spacings of the lower half of the modes. The modes have Bose–Einstein statistics, and the structure is frozen at every temperature. Anharmonicity, the long free paths of sound waves, any electrons' heat and a film's interfaces are left out.", "known_error": "It usually reads low, and it failed its check on films. For about 55 bulk oxide glasses at room temperature, it gave a median 0.8 of the measured value, and 0.65 to 1.1 for eight in ten. About a quarter of those were measured as diffusivities, which we multiplied by our own heat capacities. For 19 oxide and nitride films the median was 0.8 too, but that range was 0.5 to 1.6, and it predicted the changes between one laboratory's films no better than assuming none. In–Zn and In–Ga–Zn oxides read 0.45 to 0.75, and no oxide of Hf or Zr could be checked. Other temperatures are nearly unchecked, and the cold values can be much lower still, as Si₃N₄'s was at 100 K.", "at_300_k_w_per_m_k": 0.699, "along_x_y_and_z_at_300_k_w_per_m_k": [0.7, 0.795, 0.601], "by_temperature_w_per_m_k": {"100 K": 0.359, "150 K": 0.486, "200 K": 0.58, "250 K": 0.649, "300 K": 0.699, "400 K": 0.763, "500 K": 0.799, "600 K": 0.821}}, "dielectric_response": {"method": "Perturbation theory in r²SCAN+rVV10 by our DFT code, on a shifted 2×2×2 mesh, with the ions' part from the harmonic modes at Γ. One soft mode can dominate that part in a cell.", "known_error": "These weren't themselves checked against measurements. In 356 oxide cells both constants were a median 2% above those of a method in VASP, whose static constant erred by about 25% against measured oxides. That one was 1.6 to 1.8 times too high for five of nine films with much La or Zr, and only 0.4 to 0.6 of the four highest measured constants, those of Nb₂O₅, SrTa₂O₆, LaLuO₃ and a bismuth borate.", "electronic_dielectric_constant": 4.13, "static_dielectric_constant": 19.0, "mean_born_charges_e": {"Al": 3.1, "La": 4.34, "O": -2.37, "Ta": 5.71}}, "run_times": ["r²SCAN+rVV10 relaxation, perturbation theory with a field and Allen–Feldman sums in our DFT code (99 atoms): 600 s on 16 vCPUs (AMD EPYC)."]}